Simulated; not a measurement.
{"material": "AlN with Mg on 8.33% of the cation sites and Ti on 8.33% of the cation sites, as a (0001) film at -1% biaxial strain", "wanted": "its permittivity, stiffness and piezoelectric constants", "series": ["AlN with 4 Mg on cation sites and 4 Ti on cation sites, in a cell of 48 formula units, as a film: the strain changes", "AlN with 4 X on cation sites and 4 Ti on cation sites, in a cell of 48 formula units, as a film at -1% strain: the element X changes", "AlN with 4 Mg on cation sites and 4 X on cation sites, in a cell of 48 formula units, as a film at -1% strain: the element X changes", "AlN with n Mg on cation sites and n Ti on cation sites, in a cell of 48 formula units, as a film at -1% strain: the number n changes"], "method": "Plane-wave PAW DFT in our DFT code, at 0 K, in a neutral periodic cell of 48 formula units, Al40Mg4Ti4N48, with a smooth cutoff centred at 570 eV (510 in HSE06). Structures were searched with the learned potential PET-MAD, and relaxed on the forces of r²SCAN+rVV10. The cations are in one fixed quasi-random arrangement. The film is a bulk cell with no surfaces, whose plane is held at this strain from the same composition's stress-free wurtzite phase (positive is tensile). Its height is free. Values in r²SCAN, PBEsol and LDA are each relaxed again in that functional, on its own lattice. Gaps are between the last filled and the first empty level on four k-points that include Γ, after a search for lower electronic states, and HSE06's are on the r²SCAN+rVV10 structures. Optical permittivities and Born charges are by perturbation theory, on k-points that our DFT code refines. The ions' harmonic response, the stiffness and the Berry phases are by finite differences on the k-point (¼, ¼, ¼).", "definitions": "Permittivities are relative and at fixed strain, stiffnesses are at fixed field, and piezoelectric constants are the proper ones. All are those of one domain, with no part from moving walls, hopping defects or a change of phase. Axis 3 is c, from a cation to the anion that it bonds along c, and the tensors are averaged about it. d33f = e33/C33 and e31f = e31 − e33·C13/C33 are a clamped film's, kt² = e33²/(e33² + ε₀·ε33·C33), and the sound speed is the longitudinal one at open circuit. Stiffnesses are the slopes of the stress in the strained state, and C13 is that of σ3. The effective polar frequency is that at which one vibration with all the Born charges' strength would give the ions' part of the permittivity. The shifts are means along axis 3, for a field or a strain along it, and linearity is tested only there. Coordinations are Hoppe's effective ones.", "known_errors": ["Mean errors of r²SCAN+rVV10 against measurements at room temperature, with marks that were set beforehand: undoped wurtzites' stiffness, 5% on 15 values (mark 10%); undoped wurtzites' piezoelectric constants, 17% on 6 values (mark 20%); undoped wurtzites' static permittivity, 8% on 5 values (mark 15%); AlScN's stiffness, 5% on 14 values (mark 10%) and 8% on 6 changes with doping (mark 50%); AlScN's piezoelectric constants e, 10% on 11 values (mark 20%) and 22% on 2 changes with doping (mark 50%); AlScN's piezoelectric constants d, 13% on 7 values (mark 30%); d33 in wurtzite alloys other than AlScN, 57% on 4 values (mark 30%), which misses; their gain in d33, 37% on 6 changes with doping (mark 50%); AlN alloys' coupling, 36% on 7 values (mark 30%) and 65% on 2 changes with doping (mark 50%), which misses; AlN alloys' sound speed, 6% on 5 values (mark 7%) and 20% on 3 changes with doping (mark 50%); AlN alloys' static permittivity, 19% on 8 values (mark 20%); wurtzites' optical permittivity, 12% on 11 values (mark 10%) and 37% on 5 changes with doping (mark 50%), which misses.", "For AlN and its alloys alone, the sizes were off by these amounts: static permittivity −35 to +15% (9 values); constants e −13 to +24% (14 values); constants d −22 to +28% (9 values); coupling −4 to +94% (7 values); stiffness −16 to +14% (19 values); optical permittivity −6 to −3% (3 values).", "Most alloys' measured values are films' or resonators', and laboratories differ by up to about half, so that error may not all be the method's. Strained films, GaN's piezoelectric constants and hosts other than AlN, GaN and ZnO weren't checked against measurements.", "Against denser k-meshes, in three alloys, the semilocal permittivities, stiffnesses and e33 moved by 0.2% at most, and the shears' e by under 2%.", "In 8 polar cells VASP, along our DFT code's patterns of shifts, differed on average by 12.6% in the ions' part of ε33, 1.2% in e33 and 0.3% in C33.", "In 12 nitride alloys, the standard deviation between two or three quasi-random arrangements was 0 to 8% in e33, 1 to 12% in d33f and 0 to 5% in ε33."], "phases": {"wurtzite": {"static_permittivity_33": {"r²SCAN+rVV10": 10.59, "r²SCAN": 10.62, "PBEsol": 11.39, "LDA": 11.13}, "static_permittivity_11": {"r²SCAN+rVV10": 8.4, "r²SCAN": 8.42, "PBEsol": 8.98, "LDA": 8.78}, "optical_permittivity_33": {"r²SCAN+rVV10": 4.89, "r²SCAN": 4.87, "PBEsol": 5.36, "LDA": 5.28}, "optical_permittivity_11": {"r²SCAN+rVV10": 4.56, "r²SCAN": 4.54, "PBEsol": 4.96, "LDA": 4.89}, "e33_C_per_m2": {"r²SCAN+rVV10": 1.6, "r²SCAN": 1.54, "PBEsol": 1.68, "LDA": 1.77}, "e31_C_per_m2": {"r²SCAN+rVV10": -0.66, "r²SCAN": -0.63, "PBEsol": -0.69, "LDA": -0.72}, "e15_C_per_m2": {"r²SCAN+rVV10": -0.34, "r²SCAN": -0.32, "PBEsol": -0.36, "LDA": -0.38}, "d33f_pm_per_V": {"r²SCAN+rVV10": 4.69, "r²SCAN": 4.54, "PBEsol": 5.38, "LDA": 5.42}, "e31f_C_per_m2": {"r²SCAN+rVV10": -1.21, "r²SCAN": -1.15, "PBEsol": -1.32, "LDA": -1.39}, "thickness_coupling_kt2_percent": {"r²SCAN+rVV10": 7.4, "r²SCAN": 6.9, "PBEsol": 8.2, "LDA": 8.9}, "C33_GPa": {"r²SCAN+rVV10": 341, "r²SCAN": 341, "PBEsol": 313, "LDA": 326}, "C11_GPa": {"r²SCAN+rVV10": 384, "r²SCAN": 383, "PBEsol": 356, "LDA": 373}, "C12_GPa": {"r²SCAN+rVV10": 155, "r²SCAN": 152, "PBEsol": 150, "LDA": 159}, "C13_GPa": {"r²SCAN+rVV10": 117, "r²SCAN": 115, "PBEsol": 116, "LDA": 123}, "C44_GPa": {"r²SCAN+rVV10": 107, "r²SCAN": 108, "PBEsol": 97, "LDA": 101}, "sound_speed_along_c_km_per_s": {"r²SCAN+rVV10": 10.48, "r²SCAN": 10.47, "PBEsol": 10.13, "LDA": 10.25}, "gap_eV": {"r²SCAN+rVV10": 2.33, "r²SCAN": 2.33, "PBEsol": 2.03, "LDA": 2.02, "HSE06": 3.25}, "lattice_constants_A": {"r²SCAN+rVV10": [3.116, 5.015], "r²SCAN": [3.119, 5.022], "PBEsol": [3.124, 5.022], "LDA": [3.1, 4.98]}, "what_explains_them_in_r²SCAN+rVV10": {"c_over_a": 1.61, "mean_u": 0.3816, "least_and_most_buckling_of_a_column_A": [0.47, 0.65], "volume_per_cation_site_A3": 21.08, "density_g_per_cm3": 3.349, "by_element": {"Al": {"coordination": 4.0, "bond_A": 1.882, "bader_charge_e": 2.5, "born_charge_11_33_e": [2.58, 2.73], "shift_against_N_pm_per_MV_per_cm": 0.22, "shift_against_N_pm_per_percent_of_strain": 0.88}, "Mg": {"coordination": 4.0, "bond_A": 2.031, "bader_charge_e": 1.69, "born_charge_11_33_e": [1.82, 2.1], "shift_against_N_pm_per_MV_per_cm": 0.23, "shift_against_N_pm_per_percent_of_strain": 1.24}, "Ti": {"coordination": 3.9, "bond_A": 1.915, "bader_charge_e": 2.04, "born_charge_11_33_e": [3.41, 3.82], "shift_against_N_pm_per_MV_per_cm": 0.31, "shift_against_N_pm_per_percent_of_strain": 1.9}, "N": {"coordination": 3.9, "bond_A": 1.893, "bader_charge_e": -2.39, "born_charge_11_33_e": [-2.58, -2.77]}}, "mean_stress_in_the_plane_GPa": -4.4, "effective_polar_frequency_11_33_per_cm": [665, 583], "ions'_part_of_the_permittivity_33": {"linear": 5.7, "between fields of ±1 MV/cm": 5.69}, "with_the_ions_clamped": {"e33_C_per_m2": -0.53, "C33_GPa": 454}, "ions'_part_of_e33_C_per_m2": {"linear": 2.13, "between strains of ±0.5%": 2.13}}}}, "changes": {"from": "AlN with Mg on 8.33% of the cation sites and Ti on 8.33% of the cation sites, as a (0001) film at 0% biaxial strain", "the wurtzite phase's static permittivity along c": {"r²SCAN+rVV10": -0.33, "r²SCAN": -0.32, "PBEsol": -0.38, "LDA": -0.38, "methods_agree_on_the_sign": "yes"}, "the wurtzite phase's e33, in C/m²": {"r²SCAN+rVV10": -0.23, "r²SCAN": -0.23, "PBEsol": -0.25, "LDA": -0.25, "methods_agree_on_the_sign": "yes"}, "the wurtzite phase's d33 with its plane clamped, in pm/V": {"r²SCAN+rVV10": -1.19, "r²SCAN": -1.14, "PBEsol": -1.41, "LDA": -1.41, "methods_agree_on_the_sign": "yes"}, "the wurtzite phase's thickness coupling kt², in %": {"r²SCAN+rVV10": -2.6, "r²SCAN": -2.5, "PBEsol": -3.0, "LDA": -3.0, "methods_agree_on_the_sign": "yes"}, "the wurtzite phase's C33, in GPa": {"r²SCAN+rVV10": 29, "r²SCAN": 29, "PBEsol": 28, "LDA": 30, "methods_agree_on_the_sign": "yes"}}, "r²SCAN+rVV10_structure_of_the_wurtzite_phase": {"cell_A": [[9.347, 0.0, 0.0], [0.0, 10.793, 0.0], [0.0, 0.0, 10.03]], "fractional_positions": {"Al": "0.9993 0.9993 0.9987; 0.1668 0.2478 0.9981; 0.0025 0.1637 0.2510; 0.1640 0.4102 0.2510; 0.0001 0.9991 0.5018; 0.1665 0.2463 0.5025; 0.9993 0.1660 0.7503; 0.1644 0.4130 0.7494; 0.0025 0.5004 0.9952; 0.1642 0.7523 0.9971; 0.0002 0.6680 0.2545; 0.1647 0.9217 0.2517; 0.9985 0.5011 0.5058; 0.1605 0.7557 0.5037; 0.0000 0.6681 0.7498; 0.1652 0.9183 0.7517; 0.3336 0.9988 0.9969; 0.5010 0.2503 0.9993; 0.3328 0.1669 0.2497; 0.4994 0.4089 0.2498; 0.4996 0.2451 0.5026; 0.3346 0.1628 0.7512; 0.3322 0.4970 0.0020; 0.4995 0.7517 0.9935; 0.5022 0.9255 0.2540; 0.5034 0.7561 0.5038; 0.4993 0.9175 0.7509; 0.8324 0.2493 0.9944; 0.6649 0.1629 0.2527; 0.6677 0.9990 0.5022; 0.8335 0.2458 0.5031; 0.6653 0.1663 0.7499; 0.8338 0.4169 0.7514; 0.6647 0.4996 0.9931; 0.8364 0.7517 0.9946; 0.8338 0.9222 0.2537; 0.6694 0.4996 0.5057; 0.8365 0.7529 0.5042; 0.6695 0.6688 0.7491; 0.8355 0.9173 0.7507", "Mg": "0.3323 0.0014 0.5008; 0.5010 0.4131 0.7497; 0.3325 0.6696 0.7531; 0.6674 0.0007 0.9964", "Ti": "0.3306 0.6689 0.2387; 0.3314 0.4980 0.4954; 0.8355 0.4142 0.2471; 0.6692 0.6699 0.2481", "N": "0.9989 0.0013 0.1890; 0.1644 0.2490 0.1880; 0.9993 0.1663 0.4397; 0.1577 0.4145 0.4387; 0.9994 0.0027 0.6900; 0.1655 0.2481 0.6915; 0.9995 0.1670 0.9403; 0.1671 0.4155 0.9406; 0.0036 0.5019 0.1891; 0.1603 0.7528 0.1904; 0.9983 0.6638 0.4410; 0.1546 0.9127 0.4347; 0.0000 0.4994 0.6930; 0.1552 0.7560 0.6884; 0.0010 0.6648 0.9411; 0.1650 0.9170 0.9434; 0.3327 0.0002 0.1907; 0.5017 0.2471 0.1907; 0.3319 0.1802 0.4338; 0.5077 0.4157 0.4395; 0.3311 0.9982 0.7028; 0.4990 0.2376 0.6860; 0.3335 0.1677 0.9430; 0.4976 0.4185 0.9549; 0.3310 0.4942 0.1990; 0.5026 0.7556 0.1894; 0.3327 0.6728 0.4346; 0.5107 0.9130 0.4374; 0.3209 0.4948 0.6758; 0.5115 0.7534 0.6872; 0.3313 0.6640 0.9643; 0.4904 0.9107 0.9378; 0.6692 0.0006 0.2001; 0.8342 0.2478 0.1896; 0.6687 0.1671 0.4411; 0.8346 0.4153 0.4386; 0.6695 0.9999 0.6923; 0.8344 0.2517 0.6905; 0.6667 0.1792 0.9358; 0.8351 0.4185 0.9441; 0.6641 0.4990 0.1897; 0.8376 0.7521 0.1901; 0.6695 0.6653 0.4380; 0.8347 0.9160 0.4424; 0.6786 0.5057 0.6889; 0.8350 0.7504 0.6908; 0.6680 0.6667 0.9436; 0.8451 0.9110 0.9362"}}, "run_times": ["one phase's search with PET-MAD, and its r²SCAN+rVV10 relaxations in our DFT code, 2 runs (96 atoms): 142 to 218 s each on 4 vCPUs (AMD EPYC).", "one phase's r²SCAN+rVV10 relaxations in our DFT code as a clamped film, with starts and steps from PET-MAD (96 atoms): 195 s on 8 vCPUs (Intel Xeon).", "r²SCAN+rVV10 relaxations and responses to fields and strains, for 1 phase, in our DFT code (96 atoms): 765 s on 16 vCPUs (Intel Xeon).", "the phases relaxed again in r²SCAN, in our DFT code, with steps from PET-MAD (96 atoms): 69 s on 8 vCPUs (Intel Xeon).", "r²SCAN relaxations and responses to fields and strains, for 1 phase, in our DFT code (96 atoms): 356 s on 16 vCPUs (AMD EPYC).", "the phases relaxed again in PBEsol, in our DFT code, with steps from PET-MAD (96 atoms): 50 s on 8 vCPUs (AMD EPYC).", "PBEsol relaxations and responses to fields and strains, for 1 phase, in our DFT code (96 atoms): 286 s on 16 vCPUs (AMD EPYC).", "the phases relaxed again in LDA, in our DFT code, with steps from PET-MAD (96 atoms): 106 s on 8 vCPUs (Intel Xeon).", "LDA relaxations and responses to fields and strains, for 1 phase, in our DFT code (96 atoms): 248 s on 16 vCPUs (AMD EPYC).", "HSE06 single points in our DFT code, with a search for lower electronic states (96 atoms): 283 s on 16 vCPUs (Intel Xeon)."]}